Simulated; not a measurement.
{"formula": "Ti2VCl6", "space_group": "C2/m", "property": "effective masses", "method": {"name": "r²SCAN+U+rVV10 without spin–orbit coupling or phonons, as the bare bands' conductivity masses, averaged over each edge's carriers at 300 K", "program": "The DFT code and BoltzTraP2 26.3.1"}, "notes": ["A carrier's mass is the harmonic mean over directions.", "The distance to the next band is the least at one k-point, among the states within 0.1 eV of the edge.", "The moments are held in their order, which a real crystal may have lost at 300 K. Another order, even of nearly the same energy, can halve or double a heavy mass.", "Values are capped at 50 mₑ. A heavier mass is only rough, and the interpolation's noise can make it far too light.", "These masses can depend strongly on the U, and with the same U two codes differed by a quarter in one of our tests. Real carriers in such a crystal may hop as small polarons, which are left out.", "The remaining notes are on the crystal's structure and ground state.", "In our tests on five chlorides and bromides, the gap in r²SCAN with a U was up to 1.5 eV too narrow.", "r²SCAN+U+rVV10 can choose the wrong magnetic order, or give one to a crystal that really has none."], "caution": "Some of these results are doubtful; see the notes after them.", "values": {"electron_mass_mₑ": 19, "electron_masses_by_direction_mₑ": {"along b": 6.6, "at 4° from a": "over 50", "at 4° from the normal to the ab plane": "over 50"}, "electron_mass_within_layers_mₑ": 13, "electron_density_of_states_mass_mₑ": 9.3, "effective_density_of_conduction_states_at_300_K_per_cm3": 7.1e+20, "distance_to_the_next_conduction_band_of_its_spin_eV": 0.01, "hole_mass_mₑ": 18, "hole_masses_by_direction_mₑ": {"along b": 6.5, "along a": "over 50", "normal to the ab plane": "over 50"}, "hole_mass_within_layers_mₑ": 13, "hole_density_of_states_mass_mₑ": 14, "effective_density_of_valence_states_at_300_K_per_cm3": 1.3e+21, "distance_to_the_next_valence_band_of_its_spin_eV": 0.0}, "structure": {"cell": {"a": 13.153, "b": 3.684, "c": 8.611, "beta": 104.17}, "sites": [["Ti", "4i", 0.3338, 0, 0.6689], ["V", "2a", 0, 0, 0], ["Cl", "4i", 0.0285, 0, 0.2975], ["Cl", "4i", 0.3033, 0, 0.3635], ["Cl", "4i", 0.3679, 0, 0.9745]], "relaxed_in": "r²SCAN+U+rVV10 (U = 1.4 eV on Ti and 1 eV on V)", "starting_structure": "a calculated one from the Alexandria database"}, "ground_state": {"method": "r²SCAN+U+rVV10", "program": "dft", "energy_above_hull_meV_per_atom": 1, "magnetic_order": "antiferromagnetic"}, "notes_on_the_results": {"notes": ["Electrons: 6.64 mₑ along b, 150 at 4° from a and 600 at 4° from the normal to the ab plane, with a harmonic mean of 18.9. Within the layers the mass runs from 6.64 mₑ along b to 320 at 25° from [101], with a harmonic mean of 13.0, or 11.7 with the heavier counted as 50. Their density-of-states mass, with all bands and valleys, is 9.29 mₑ. At the edge's own wavevector, the next band of its spin lies 0.11 eV higher. Among the states within 0.1 eV of the edge, that vertical distance falls to about 0.01 eV.", "Holes: 6.53 mₑ along b, 82 along a and 1700 normal to the ab plane, with a harmonic mean of 18.1. Within the layers the mass runs from 6.53 mₑ along b to 310 at 25° from [101], with a harmonic mean of 12.8, or 11.6 with the heavier counted as 50. Their density-of-states mass, with all bands and valleys, is 13.9 mₑ. At the edge's own wavevector, the next band of its spin lies 0.05 eV lower. Among the states within 0.1 eV of the edge, that vertical distance falls to zero.", "The magnetic cell is twice as large as the crystal's primitive cell. That folds the bands, so the next band can be the same one, brought from another wavevector.", "The remaining notes are on the crystal's structure and ground state.", "The crystal's relaxation moved far from the starting structure."], "on_the_method": {"known_error": "We have no test on magnets or on bands as narrow as its electrons' and holes', whose masses depend strongly on the functional and the U, and whose real carriers often hop as small polarons."}}, "run_times": {"this_property": ["r²SCAN+U+rVV10 single point with band energies, 5 runs (18 atoms, 120 k-points, spin-polarised): from 13 s (bands at 1 k-point) to 67 s (bands at 320 k-points) on 16 vCPUs, summing to 3.0 min.", "BoltzTraP2, band interpolation and Boltzmann transport (18 atoms, 14 bands, 182 irreducible k-points): 5 s on 4 vCPUs (AMD EPYC).", "Together these used 49 vCPU-minutes."]}}